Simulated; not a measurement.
{"formula": "AgAuGa2Te4", "space_group": "I-4", "property": "effective masses", "method": {"name": "r²SCAN+rVV10 without spin–orbit coupling or phonons, as the bare bands' conductivity masses, averaged over each edge's carriers at 300 K", "program": "The DFT code and BoltzTraP2 26.3.1"}, "notes": ["A carrier's mass is the harmonic mean over directions.", "The distance to the next band is the least at one k-point, among the states within 0.1 eV of the edge.", "A density-of-states mass gives the effective density of states at 300 K, and can lie under the conductivity mass where a band isn't parabolic.", "Spin–orbit coupling on its heavy atoms can change the masses markedly.", "The remaining notes are on the crystal's structure and ground state.", "The ground state's two gaps alone don't show whether spin–orbit coupling has inverted the bands.", "r²SCAN+rVV10 puts Cu's and Ag's filled d levels too high, so such a compound's gap is typically 0.6 to 1.1 eV too narrow, and can close.", "With spin–orbit coupling a gap in r²SCAN+rVV10 is usually too narrow, unless the bands are inverted, so it needn't be nearer the real one than the gap without."], "caution": "Some of these results are doubtful; see the notes after them.", "structure": {"cell": {"a": 6.271, "c": 12.132}, "sites": [["Ag", "2a", 0, 0, 0], ["Au", "2c", 0, 0.5, 0.25], ["Ga", "2b", 0, 0, 0.5], ["Ga", "2d", 0, 0.5, 0.75], ["Te", "8g", 0.2358, 0.2479, 0.6259]], "relaxed_in": "r²SCAN+rVV10", "starting_structure": "a calculated one from the Open Quantum Materials Database"}, "values": {"electron_mass_mₑ": 0.048, "electron_masses_by_direction_mₑ": {"in the ab plane": 0.053, "along c": 0.04}, "electron_density_of_states_mass_mₑ": 0.042, "effective_density_of_conduction_states_at_300_K_per_cm3": 2.2e+17, "conduction_bottom_at": "Γ", "distance_to_the_next_conduction_band_eV": 1.54, "hole_mass_mₑ": 0.31, "hole_masses_by_direction_mₑ": {"in the ab plane": 0.43, "along c": 0.19}, "hole_density_of_states_mass_mₑ": 0.37, "effective_density_of_valence_states_at_300_K_per_cm3": 5.6e+18, "valence_top_at": "Γ", "distance_to_the_next_valence_band_eV": 0.08}, "ground_state": {"method": "r²SCAN+rVV10", "program": "dft", "energy_above_hull_meV_per_atom": 21, "magnetic_order": "none"}, "notes_on_the_results": {"notes": ["The gap of these bands, 0.29 eV, is well under HSE06's with spin–orbit coupling, 0.54, so a light band's mass is probably too light."], "on_the_method": {"known_error": "These bands' gap is far from HSE06's, which our tests don't cover, and a light band's mass can then be off by a factor of two or more."}}, "run_times": {"this_property": ["r²SCAN+rVV10 single point with band energies (8 atoms, 5×5×5 k-mesh, bands at 39 k-points): 29 s on 4 vCPUs (AMD EPYC).", "r²SCAN+rVV10 single point with band energies, 5 runs (8 atoms, 5×5×5 k-mesh): from 15 s to 31 s (both of those: bands at 260 k-points) on 16 vCPUs, summing to 1.7 min.", "BoltzTraP2, band interpolation and Boltzmann transport (8 atoms, 4 bands, 677 irreducible k-points): 31 s on 4 vCPUs (AMD EPYC).", "Together these used 31 vCPU-minutes."]}}